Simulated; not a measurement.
{"formula": "Tl2CuCrBr6", "space_group": "Fm-3m", "property": "effective masses", "method": {"name": "r²SCAN+U+rVV10 without spin–orbit coupling or phonons, as the bare bands' conductivity masses, averaged over each edge's carriers at 300 K", "program": "The DFT code and BoltzTraP2 26.3.1", "known_error": "We have no test on magnets, whose masses depend strongly on the functional and the U."}, "notes": ["The distance to the next band is the least at one k-point, among the states within 0.1 eV of the edge.", "The masses are averaged over magnetic domains.", "Spin–orbit coupling on its heavy atoms can change the masses markedly.", "The moments are held in their order, which a real crystal may have lost at 300 K. Another order, even of nearly the same energy, can halve or double a heavy mass.", "These masses can depend strongly on the U, and with the same U two codes differed by a quarter in one of our tests. Real carriers in such a crystal may hop as small polarons, which are left out.", "The remaining notes are on the crystal's structure and ground state.", "r²SCAN binds monovalent Cu in halides too weakly against divalent Cu and the metal, by 0.3 to 0.5 eV for each Cu atom in our tests against measurement. So it makes the real CuCl, CuBr and CuI unstable, and halides with less Cu too stable.", "In our tests on five chlorides and bromides, the gap in r²SCAN with a U was up to 1.5 eV too narrow.", "r²SCAN+U+rVV10 can choose the wrong magnetic order, or give one to a crystal that really has none."], "caution": "Some of these results are doubtful; see the notes after them.", "values": {"electron_mass_mₑ": 0.89, "electron_density_of_states_mass_mₑ": 0.91, "effective_density_of_conduction_states_at_300_K_per_cm3": 2.2e+19, "distance_to_the_next_conduction_band_of_its_spin_eV": 0.52, "hole_mass_mₑ": 0.69, "hole_density_of_states_mass_mₑ": 3.2, "effective_density_of_valence_states_at_300_K_per_cm3": 1.4e+20, "distance_to_the_next_valence_band_of_its_spin_eV": 0.0}, "structure": {"cell": {"a": 10.228}, "sites": [["Tl", "8c", 0.25, 0.25, 0.25], ["Cu", "4a", 0, 0, 0], ["Cr", "4b", 0.5, 0.5, 0.5], ["Br", "24e", 0.2526, 0, 0]], "relaxed_in": "r²SCAN+U+rVV10 (U = 1 eV on Cr)", "starting_structure": "a calculated one from the Open Quantum Materials Database"}, "ground_state": {"method": "r²SCAN+U+rVV10", "program": "dft", "energy_above_hull_meV_per_atom": 39, "magnetic_order": "antiferromagnetic"}, "notes_on_the_results": {"notes": ["The gap of these bands, 0.71 eV, is well under HSE06's, 1.56, but HSE06 can overstate the gaps of such compounds, so either may be the nearer.", "The magnetic cell is twice as large as the crystal's primitive cell. That folds the bands, so the next band can be the same one, brought from another wavevector.", "The remaining notes are on the crystal's structure and ground state.", "In its magnetic order, a distortion strains the crystal by up to 0.5% and shifts atoms by up to 0.02 Å, which is averaged out in the structure that is given."]}, "run_times": {"this_property": ["r²SCAN+U+rVV10 single point with band energies, 6 runs (20 atoms, 108 k-points, spin-polarised): from 33 s (bands at 18 k-points) to 2.5 min (bands at 320 k-points) on 16 vCPUs, summing to 7.9 min.", "BoltzTraP2, band interpolation and Boltzmann transport (20 atoms, 12 bands, 595 irreducible k-points): 8 s on 4 vCPUs (Intel Xeon).", "Together these used 2.1 vCPU-hours."]}}